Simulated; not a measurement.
{"formula": "Sr2Rh2Br", "space_group": "P6_3/mmc", "property": "electric field gradients and quadrupole couplings", "method": {"name": "r²SCAN+rVV10", "program": "dft", "known_error": "In our tests on 74 crystals, none a known magnet or with a U, 83 quadrupole couplings lay typically 10% from the measured ones, but small ones can be far off, and in four salts with nearly degenerate d orbitals Fe's Mössbauer splittings were mostly 1.6 to 3 times too large."}, "notes": ["The gradients are for atoms at rest. Vzz is the tensor's principal value of largest size. A coupling is the size of eQVzz/h, for the isotope's tabulated quadrupole moment Q (Stone, IAEA, INDC(NDS)-0833, 2021).", "The gradients are those of the magnetic state, whose order, uneven filling of the orbitals or slight distortion can give a site a gradient or an asymmetry that the structure's symmetry forbids. Where it makes a site's atoms differ, the largest is given. An NQR line leaves out the hyperfine field of that order, which would split it.", "The remaining notes are on the crystal's structure and ground state.", "r²SCAN+rVV10 can give a metal moments that are too large, or that the real one lacks, and can choose the wrong order."], "caution": "Some of these results are doubtful; see the notes after them.", "values": {"sites": {"Sr": {"Vzz_1e21_V_per_m2": -1.32, "asymmetry": 0.0, "isotope": "87Sr", "quadrupole_coupling_size_MHz": 9.77, "highest_NQR_line_MHz": 1.63}, "Rh": {"Vzz_1e21_V_per_m2": 2.4, "asymmetry": 0.0}, "Br": {"Vzz_1e21_V_per_m2": -0.12, "asymmetry": 0.0, "Vzz_axis": "along c", "isotope": "79Br", "quadrupole_coupling_size_MHz": 0.861, "highest_NQR_line_MHz": 0.43}}}, "structure": {"cell": {"a": 4.286, "c": 17.138}, "sites": [["Sr", "4e", 0, 0, 0.1178], ["Rh", "4f", "1/3", "2/3", 0.5017], ["Br", "2c", "1/3", "2/3", 0.25]], "relaxed_in": "r²SCAN+rVV10", "starting_structure": "a guess, made by putting other elements into another crystal's structure, and relaxing or resizing it with learned potentials"}, "ground_state": {"method": "r²SCAN+rVV10", "program": "dft", "energy_above_hull_meV_per_atom": 0, "magnetic_order": "antiferromagnetic", "kind_of_order_is_decided_in_this_method": false}, "notes_on_the_results": {"notes": ["By Löwdin's projections, Br's p orbital along the axis of Vzz holds 1.79 electrons, and the two across it 1.81 each on average. These counts move charge from anions to cations, so they compare only between sites with like neighbours, and to about 0.03 electron. In our tests an imbalance of under 0.2 electron followed the gradient poorly.", "At Sr and Rh, a coarser mesh of k-points may change the gradient by up to a quarter, or by 0.04 × 10²¹ V/m² where it is small.", "The remaining notes are on the crystal's structure and ground state.", "The magnetic order is undecided, since the lowest states are too close to rank with confidence.", "The ground state leaves out spin–orbit coupling, which is strong on Rh, and can change or remove the moments, and with them the order and any gap."]}, "run_times": {"this_property": ["r²SCAN+rVV10 single point with electric field gradients, 2 runs (10 atoms, spin-polarised): 29 s (900 k-points) and 53 s (1,805 k-points) on 16 vCPUs (AMD EPYC).", "r²SCAN+rVV10 single point (10 atoms, 432 k-points, spin-polarised): 18 s on 16 vCPUs (AMD EPYC).", "Together these used 27 vCPU-minutes."]}}